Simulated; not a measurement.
{"formula": "Ti3Co2Pd2As4", "space_group": "Pm", "property": "magnetic ground state among collinear orders", "method": {"name": "r²SCAN", "program": "dft", "known_error": "On metals of V to Ni other than oxides and halides in our tests, it told rightly whether a magnet has a net moment or is an antiferromagnet in 82 of 96, made strong magnets' net moments 14% too large on average, and gave moments to 13 of 22 that have no magnetic order. Its competing phases and elements may have used any of our builds. Put on one zero, their energies agreed within 0.13 meV per atom in nine of ten, but about one magnetic run in fifty ended in another state."}, "notes": ["The moments are spins alone, and a site's is that within a sphere whose radius is about 0.4 of its atom's shortest bond.", "A label such as Ti1 counts that element's sites, in the structure's order.", "Moments that are too large can reverse the polarisation's sign, as they do in iron.", "r²SCAN puts the magnetic metals Cr, Fe and Co too low in energy beside many of their compounds, so one that has been made can seem unstable, most of all where that element is among its competing phases.", "In our tests r²SCAN made most magnetic metals' net moments too large, a few by over half. A weak moment can be several times too large, and even a large one may not be real."], "caution": "Some of these results are doubtful; see the notes after them.", "structure": {"cell": {"a": 6.287, "b": 3.773, "c": 7.191, "beta": 91.36}, "sites": [["Ti", "1a", 0, 0, 0], ["Ti", "1a", 0.4928, 0, 0.8713], ["Ti", "1b", 0.5562, 0.5, 0.4798], ["Co", "1a", 0.4028, 0, 0.2316], ["Co", "1b", 0.6527, 0.5, 0.1202], ["Pd", "1a", 0.8827, 0, 0.6108], ["Pd", "1b", 0.1869, 0.5, 0.746], ["As", "1a", 0.2815, 0, 0.5336], ["As", "1a", 0.7726, 0, 0.2846], ["As", "1b", 0.2736, 0.5, 0.0926], ["As", "1b", 0.7704, 0.5, 0.8169]], "relaxed_in": "r²SCAN", "starting_structure": "a calculated one from the Open Quantum Materials Database"}, "values": {"magnetic_order": "ferromagnetic", "kind_of_order_is_decided_in_this_method": false, "net_moment_μB_per_formula_unit": 1.38, "magnetisation_T": 0.094, "site_moments_μB": {"Ti1": 0.03, "Ti2": -0.05, "Ti3": -0.09, "Co1": 0.65, "Co2": 0.86}, "spin_polarisation_at_fermi_level_percent": -66, "list_of_orders": [{"order": "parallel spins", "energy_meV_per_magnetic_atom": 0}, {"order": "spins opposed in none of the Co2–Co2 pairs at 3.77 Å, all of the Co1–Co2 pairs at 5.12 Å, none at 6.81 Å and none of the Co2–Co2 pairs at 7.19 Å", "energy_meV_per_magnetic_atom": 2.1}, {"order": "spins opposed in none of the Co2–Co2 pairs at 3.77 Å, none of the Co1–Co2 pairs at 5.12 Å, all at 6.81 Å and all of the Co2–Co2 pairs at 7.19 Å", "energy_meV_per_magnetic_atom": 3.5}]}, "ground_state": {"method": "r²SCAN", "program": "dft", "energy_above_hull_meV_per_atom": 82}, "notes_on_the_results": {"notes": ["By their coarse meshes of k-points, the list's energies can be several meV off.", "The polarisation is averaged over about 0.1 eV, and is negative since it favours the minority spin.", "The magnetic order is undecided, since the lowest states are too close to rank with confidence. One of them has opposed spins and no net moment, and the values are for another.", "This is the lowest state found from 12 collinear starts. The list's distances and energies, per Co, are from rougher runs with fewer k-points, on the structure relaxed from parallel spins. With the two compared states relaxed and with the full k-points, the best other state lies 1.2 meV per Co higher. The list leaves out further states, from +5.0 up."]}}